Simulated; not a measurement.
{"formula": "Cd8Te7Se", "space_group": "F-43m", "property": "point defect", "of": {"defect": "F on Te's site", "site": ["Te", "24g", 0.5011, 0.25, 0.25]}, "method": {"name": "r²SCAN+rVV10 supercell at one k-point, searched from several starting structures in PBEsol, corrected for its size, and set against HSE06's band edges, with the energies of the states that are stable or nearly so from a larger supercell of 128 atoms", "program": "VASP 6.6.1, with our DFT code for the band edges and the permittivity, and pydefect 0.10.1 for the correction", "known_error": "Twenty donors' levels were 0.15 eV from measured ones on average, but the seven deeper than 0.1 eV were 0.4 off and the worst 1.4; formation energies were 0.5 eV off for Schottky and Frenkel pairs, nearly all in halides, and a like calculation of neutral oxygen vacancies was 0.8 eV off; those tests had no larger supercell."}, "notes": ["F₂ is taken as no richer than at 1000 K and 1 bar, and all else is at 0 K.", "Only the nearest neighbours are listed, so longer bonds may be left out. An element's sites are numbered in the order in which the structure lists them.", "The remaining notes are on the crystal's structure and ground state.", "Without spin–orbit coupling, a narrow gap in r²SCAN+rVV10 of a compound of Sb, Te, Hg or Tl can be too wide as well as too narrow.", "With spin–orbit coupling a gap in r²SCAN+rVV10 is usually too narrow, so it needn't be nearer the real one than the gap without."], "caution": "The crystal's structure or ground state is in some doubt; see the notes after the results.", "values": {"host_band_gap_eV": 1.4, "stable_charges": [1, -1], "transition_levels": [{"charges": "+1/-1", "above_valence_band_eV": 1.11, "below_conduction_band_eV": 0.29}], "formation_energy_with_fermi_level_at_valence_band_top_eV": {"+1": 0.49, "-1": 2.71}, "formation_energy_with_fermi_level_in_mid_gap_eV": 1.19, "growth_for_these_energies": {"favours_the_defect": "most", "chemical_potentials_from_elements_at_0_K_eV": {"F": -3.79, "Te": -1.03}, "in_equilibrium_with": ["the phases into which the crystal would decompose, in its place", "elemental Cd", "solid CdSe from the Materials Project", "solid CdF₂ from the Materials Project"]}}, "structure": {"cell": {"a": 12.931}, "sites": [["Cd", "16e", 0.1254, 0.1254, 0.1254], ["Cd", "16e", 0.6201, 0.6201, 0.6201], ["Te", "4a", 0, 0, 0], ["Te", "24g", 0.5011, 0.25, 0.25], ["Se", "4b", 0.5, 0.5, 0.5]], "relaxed_in": "r²SCAN+rVV10", "starting_structure": "an ordered model of a disordered alloy, made by putting other elements into a structure from the Materials Project or the Crystallography Open Database and relaxing it with the learned potential PET-OMat"}, "ground_state": {"method": "r²SCAN+rVV10", "program": "our DFT code", "energy_above_hull_meV_per_atom": 7, "magnetic_order": "none"}, "notes_on_the_results": {"notes": ["Charges from +1 to −1 were calculated, in a supercell of 64 atoms whose images lie 12.9 Å apart. There, at one mean-value k-point, away from Γ, VASP relaxed 19 defect structures with PBEsol, and then, with r²SCAN+rVV10, the best at each charge that the defect held. A relaxation stops, often at its first step in the second functional, once it is predicted to gain under 4 meV more in the first or 8 meV in the second, and that gain is counted. One that runs out of steps may have up to 50 meV left. The size correction (after Kumagai and Oba) uses a static permittivity of 10.5. Each of two sites of Te had its own search through the charges. The numbers here are for the site Te2, on which the defect costs least in r²SCAN+rVV10, to within 0.05 eV, at a charge of −1.", "Aligned by the mean electrostatic potential, HSE06's valence-band top lies 0.22 eV below r²SCAN+rVV10's, and its conduction-band bottom 0.20 eV above r²SCAN+rVV10's, whose gap is 0.97 eV with the supercell's settings. These values leave out spin–orbit coupling, which narrows the ground state's gap by 0.25 eV. Unless it is said below, a deep level stays put while those edges move, so its depth changes by that edge's shift.", "With r²SCAN+rVV10, VASP also relaxed the states that are stable or nearly so in a larger supercell, of 128 atoms whose images lie 18.3 Å apart, and corrected them likewise. That changed their energies by +0.02 eV at +1 and −0.01 eV at −1. The results include those changes, while the structures and any other state's energy are the first cell's. Counting from the valence-band top, the first cell alone gave (+1/−1) at 1.12 eV.", "The level (+1/−1) takes more than one electron at once (negative U), and there the charge 0 lies 0.27 eV higher by a hydrogen-like estimate.", "At a charge of +1, it has 2 Cd at 2.21 Å, where Te had 4 Cd at 2.82 Å (of which 2 Cd are now 3.68 to 3.72 Å away), and lies 0.7 Å off the site. At a charge of −1, it has 3 Cd at 2.23 to 2.71 Å, where Te had 4 Cd at 2.82 Å (of which 1 Cd is now 3.33 Å away), and lies 1.2 Å off the site, and one Cd atom has moved 1.1 Å towards the defect's site.", "These energies put the crystal 7 meV per atom above its competing phases of other formulas, which is within the functional's error, so it is taken as level with them, which narrows the chemical potentials' range or fixes them.", "The levels on the other site are only for information, and are from r²SCAN+rVV10's energies in the first supercell, counted from HSE06's valence-band top. On Te1 it costs 0.07 eV more in mid-gap, and has (+1/−1) at 1.19 eV.", "The remaining notes are on the crystal's structure and ground state.", "The ground state's band edges weren't searched for again with spin–orbit coupling, so its gap with that may be too wide."]}, "run_times": {"this_property": ["Our DFT code, r²SCAN single point, 2 runs (16 atoms): 13 s (16 k-points) and 24 s (4×4×4 k-mesh) on 4 vCPUs (AMD EPYC).", "Our DFT code, r²SCAN single point with band energies, 3 runs (16 atoms): from 15 s (16 k-points, bands at 2 k-points) to 37 s (16 k-points, bands at 22 k-points) on 4 vCPUs (AMD EPYC), summing to 67 s.", "Our DFT code, HSE06 single point with band energies (16 atoms, 3×3×3 k-mesh, bands at 1 k-point): 1.8 min on 16 vCPUs (AMD EPYC).", "Our DFT code, r²SCAN DFPT Γ-point phonons, permittivity and Born charges with their ground state (16 atoms, 4×4×4 k-mesh, 6×6×6 k-mesh for the density and further k-points of its own for the field's response): 3.1 min on 16 vCPUs (AMD EPYC).", "pydefect, finite-size charge corrections, 19 runs: 2 to 4 s each on 4 vCPUs (AMD EPYC), summing to 56 s.", "Its runs, timed or not, include those on the perfect crystal, and any on an element, but not those behind its hull of competing phases."]}}